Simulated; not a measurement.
{"formula": "CaCu4P2", "space_group": "P4_2/mnm", "property": "surface energy and work function", "of": {"face": "(1 0 0)", "termination": "P, with Cu at 0.40 Å beneath it as cut"}, "method": {"name": "r²SCAN on a slab", "program": "dft", "known_error": "In our r²SCAN tests, work functions were 0.2 eV too low on average and up to 0.7 (37 faces of 16 crystals), and five elements' mean surface energies within 21% of measurement; compounds' are untested."}, "notes": ["The surface stress is rough: in our test on one face of a metal, it went from 0.8 to 1.9 N/m with the mesh and the thickness.", "The cut breaks 21.9 Cu–P (2.36 to 2.40 Å), 7.3 Ca–P (2.88 Å) and 7.3 Cu–Cu (2.59 Å) bonds per nm², for the two new faces together.", "The slab is bare and stoichiometric. A learned potential (PET-OMat) chose its cut and starting positions, from which r²SCAN relaxed it. A reconstruction may have been missed, and no other thickness was tried."], "caution": "The crystal's structure or ground state is in some doubt; see the notes after the results.", "values": {"surface_energy_J_per_m2": 1.22, "work_function_eV": 4.69, "tensile_surface_stress_averaged_over_directions_N_per_m": 0.1, "outer_atoms_move_out_from_slab_middle_A": {"P": -0.07}}, "structure": {"cell": {"a": 7.256, "c": 3.769}, "sites": [["Ca", "2a", 0, 0, 0], ["Cu", "8i", 0.1639, 0.5834, 0], ["P", "4f", 0.2805, 0.2805, 0]], "relaxed_in": "r²SCAN", "starting_structure": "a calculated one from the Materials Project", "slab": {"atoms": 28, "thickness_A": 14.5, "surface_cell": {"a": 3.77, "b": 7.26, "gamma": 90.0}}}, "ground_state": {"method": "r²SCAN", "program": "dft", "energy_above_hull_meV_per_atom": 0, "magnetic_order": "none"}, "notes_on_the_results": {"notes": ["Relaxing forms new Cu–P bonds of 2.54 Å in place of severed ones.", "Another cut of this face gives 1.24 J/m².", "The remaining notes are on the crystal's structure and ground state.", "Learned potentials relaxed some other structures of this formula and put them higher, and DFT didn't calculate them, so one may still be lower."]}, "run_times": {"this_property": ["The learned potential PET-OMat, first guess at the structure, which DFT may not use (14 atoms): 13 s on 4 vCPUs (AMD EPYC).", "The learned potential PET-OMat, screening and relaxations of candidate slabs, 3 runs (at most 112 atoms): from 96 s (1 face) to 4.1 min (11 faces) on 16 vCPUs (AMD EPYC), summing to 8.0 min.", "r²SCAN relaxation in a fixed cell (70 atoms, 20 k-points, cell with vacuum, 5 steps): 7 s on one H100 GPU.", "r²SCAN relaxation in a fixed cell (28 atoms, 40 k-points, cell with vacuum, 4 steps): 78 s on 4 vCPUs (Intel Xeon 6975P-C).", "r²SCAN single point (70 atoms, 42 k-points, cell with vacuum): 3.0 min on 16 vCPUs (AMD EPYC).", "r²SCAN single point, 3 runs: from 2.4 min (14 atoms, 1,134 k-points) to 4.9 min (28 atoms, 90 k-points, cell with vacuum) on 4 vCPUs, summing to 9.9 min.", "r²SCAN relaxation in a fixed cell, 2 runs (cell with vacuum): 65 s (56 atoms, 25 k-points, 4 steps) and 68 s (28 atoms, 50 k-points, 5 steps) on 16 vCPUs.", "r²SCAN single point, 4 runs: from 25 s (14 atoms, 1,080 k-points) to 2.7 min (56 atoms, 64 k-points, cell with vacuum) on 16 vCPUs (Intel Xeon), summing to 5.2 min.", "Together these used 5.7 vCPU-hours and 7 s of an H100.", "These runs were for 4 cuts of its faces together."]}}